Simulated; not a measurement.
{"formula": "Fr4ZnBi2", "space_group": "C222_1", "property": "orbital make-up of the electronic states", "method": {"name": "r²SCAN+rVV10, with Löwdin's projections of the states", "program": "our DFT code", "known_error": "In our tests on 61 crystals, our DFT code and VASP agreed within 0.05 eV on a centre and 1 point on a share nine times in ten, but another choice of orbitals often changes a share by 10 to 60% of itself, and typically moves a centre by 0.1 eV, or by 0.3 for an early metal's d and 0.7 for a metal's p."}, "notes": ["Our DFT code projects the states on free atoms' orbitals, made orthogonal by Löwdin's method, and our own script averages over energy, so counts and shares are approximate.", "A shell's centre is the mean energy of the middle 80% of its filled states, over all its element's atoms, and its marks are the means around their 10% and 90% points. Its count includes its share of the bonds, so a formally empty shell has one too.", "In our tests against measurement (in arXiv:1505.05245 and arXiv:2007.11150), r²SCAN put the d states of Zn and Cd 1.6 to 3.2 eV too high.", "Energies are from the valence-band top, and states are counted down to −17 eV. A shell may have gaps between its marks, so its centre is a mean and needn't be a level. Weight in a distant band can pull a mark far out, and the centre too.", "The shares of the highest filled and the lowest empty state are means over any states that are degenerate with them. Those within 0.3 eV can differ, since a flatter band nearby can outweigh that state.", "These states are calculated without spin–orbit coupling, which would split Bi 6p, and could mix or swap the make-up of the band edges.", "The remaining notes are on the crystal's structure and ground state.", "Nearly all the compounds of Fr from which the hull is built are copies of like elements' compounds, so a missing competing phase is likelier than usual.", "The ground state's two gaps alone don't show whether spin–orbit coupling has inverted the bands.", "Without spin–orbit coupling, the gap in r²SCAN+rVV10 of a compound of Pb, Bi or Po can be far wider than the real one, as it is in PbTe and Bi₂Te₃.", "With spin–orbit coupling a gap in r²SCAN+rVV10 is usually too narrow, unless the bands are inverted, so it needn't be nearer the real one than the gap without."], "caution": "Some of these results are doubtful; see the notes after them.", "structure": {"cell": {"a": 6.867, "b": 11.618, "c": 17.839}, "sites": [["Fr", "4a", 0.0836, 0, 0], ["Fr", "4b", 0, 0.9999, 0.25], ["Fr", "8c", 0.0757, 0.3338, 0.8899], ["Zn", "4b", 0, 0.335, 0.25], ["Bi", "8c", 0.0818, 0.3289, 0.1102]], "relaxed_in": "r²SCAN+rVV10", "starting_structure": "a guess, made by putting other elements into another crystal's structure, with its cell estimated from like compounds, by learned potentials and a fit to DFT's volumes"}, "values": {"filled_shells": {"Zn 3d": {"electrons_per_atom": 10.0, "centre_eV": -7.12, "lower_mark_eV": -7.2, "upper_mark_eV": -7.0}, "Bi 6s": {"electrons_per_atom": 1.9, "centre_eV": -9.99, "lower_mark_eV": -10.5, "upper_mark_eV": -7.6}, "Bi 6p": {"electrons_per_atom": 4.6, "centre_eV": -1.02, "lower_mark_eV": -3.0, "upper_mark_eV": -0.4}}, "shares_within_0.3_eV_of_the_valence_band_top_percent": {"Bi 6p": 88, "Zn 3d": 1, "the rest": 11}, "shares_within_0.3_eV_of_the_conduction_band_bottom_percent": {"Bi 6s": 14, "Bi 6p": 13, "Zn 3d": 1, "the rest": 72}, "shares_of_the_highest_filled_state_percent": {"Bi 6p": 94, "Zn 3d": 1, "the rest": 6}, "shares_of_the_lowest_empty_state_percent": {"Bi 6s": 16, "Bi 6p": 6, "Zn 3d": 1, "the rest": 77}}, "ground_state": {"method": "r²SCAN+rVV10", "program": "our DFT code", "energy_above_hull_meV_per_atom": 0, "magnetic_order": "none"}, "notes_on_the_results": {"notes": ["The rest of the states lies in shells that aren't named, such as most elements' outer s, or in no orbital, as between the atoms. At the conduction-band bottom it is so large that the named shells are a poor description. Most metals' empty p shells aren't projected on, so their neighbours' counts and shares take in part of that weight."]}, "run_times": {"this_property": ["Our DFT code, r²SCAN+rVV10 single point with density of states (14 atoms, 75 k-points, 400-point k-mesh for the density of states): 4.1 min on 16 vCPUs (Intel Xeon)."]}}